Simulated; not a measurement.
{"property": "binding energies and charge levels of a defect pair", "host": "monoclinic HfO₂", "formula": "HfO2", "space_group": "P2_1/c", "defect": "Ca on a site of Hf next to an interstitial Li", "symbol": "Ca_Hf–Li_i", "method": "The defects' values and the gaps are calculated by DFT, and not measured. The main ones are the hybrid HSE06's, with PBE0's and r²SCAN's beside them where those were obtained. The program is the DFT code, a plane-wave PAW code, at 420 eV, with one mean-value k-point in each supercell. In every functional the cell is held at r²SCAN's lattice, and the host's sites and the distances between them are r²SCAN's. At each charge r²SCAN relaxed many starts in the small cell (sites, bonds made or broken, spins and random moves), and the best of those in the main cell. HSE06 then relaxed the best few at the charges that might be stable, with further starts where a carrier might settle on one atom. PBE0, whose gap is wider, relaxed HSE06's lowest states again. Charged cells have Kumagai and Oba's correction (Phys. Rev. B 89, 195205), by our own code, with the static permittivity. Band edges are the perfect crystal's in the same functional, a hybrid's from a coarse mesh plus r²SCAN's change to a fine one, and they aren't shifted to the measured gap. As a check of the size, r²SCAN's lowest structures were relaxed again in the large cell. There is no spin–orbit coupling, dispersion term or vibrational energy. Each run's spin is collinear and fixed. Open shells with no net spin were tried only on dangling bonds in a covalent crystal, or where some moments had turned over by themselves. Holes on separate anions were mostly tried only with parallel spins, so their net spin is undecided.", "known_error": "Against 60 measured levels of pairs, most of them in Si and none a deep one in an oxide, this method's HSE06 missed by 0.09 eV on average and by at most 0.42, so close levels or spins may be in the wrong order, and 14 of the 60 came out metastable or at or beyond a band's edge. Against 18 measured binding energies HSE06 missed by 0.21 eV on average and by at most 0.74, nearly always binding too strongly. Other functionals' values weren't checked against measurements. Levels in wide-gap oxides and nitrides are probably less sure, since they move with the share of exact exchange. The large cell moved about 95% of r²SCAN's levels and bindings by 0.09 eV or less, though it tends to move a layered host's further. Searching 61 defects again, with three times the random moves, found a lower state in HSE06 for 5 of them, by 0.2 to 0.5 eV, and at 7 of 183 stable charges.", "definitions": "The two parts are nearest neighbours of their kinds of site, and an interstitial lies beside its partner or on an atom beside it. A binding energy is the separate parts' energy less the pair's, so it's positive where they attract. At a fixed charge the parts share it in the cheapest way that their counted states allow, which may leave a hole (h⁺) or an electron (e⁻) to the crystal. At a given Fermi level each has its own stable charge, and electrons come and go at that level. A neutral defect is the lowest of its neutral state and its charged ones with their carriers given to the crystal, at the band's edge or self-trapped. Each charge has the lowest sites, shape and spin that were found for it, so a level may join states on unlike sites. Levels are thermodynamic. Stable charges, structures and unlabelled values are HSE06's. A level at or just beyond an edge is of a localised state, and may lie inside the real gap, above all where HSE06's is too narrow. Another functional's values are for the same charges, from its own valence band, and may lie outside its own gap. They're left out where no such state was obtained in it, or its lowest isn't counted. A state isn't counted if a carrier has over 30% of its weight spread on the far half of the atoms, so shallow, hydrogen-like levels are missing, and such a donor or acceptor shows as charged across the gap. Nor is one in which the host breaks down at an extreme charge, by joining its anions with more holes than the parts bring or by further atoms leaving their sites, though most that have a milder charge's shape do count, as do most pairs with v_O at +2. Such states weren't searched in full. A state's energy is its cell's less the perfect cell's, with its electrons exchanged at the valence band's top and no reservoir for its atoms. Its nearest atoms are in Å from its middle. An atom's moment is the spin in its share of the cell, which can be a neighbour's dangling bond's. A small v is a vacancy.", "notes_with_values_in_HSE06_unless_they_name_another_method": ["Some of these results are doubtful; see the notes after them."], "band_gap_eV": {"HSE06": 5.69, "PBE0": 6.45, "r2SCAN": 4.59}, "binding_energies": {"at_fixed_charge": [{"reaction": "Ca_Hf(0) + Li_i(+1) → Ca_Hf–Li_i(+1)", "binding_eV": {"HSE06": 0.16, "PBE0": 0.16, "r2SCAN": 0.16, "r2SCAN_in_the_large_cell": 0.14}}, {"reaction": "Ca_Hf(-2) + Li_i(+1) → Ca_Hf–Li_i(-1)", "binding_eV": {"HSE06": 0.77, "PBE0": 0.78, "r2SCAN": 0.77, "r2SCAN_in_the_large_cell": 0.78}}], "by_fermi_level_in_HSE06": [{"fermi_level": "the host's own trapped hole's", "reaction": "Ca_Hf(0) + Li_i(+1) → Ca_Hf–Li_i(+1)", "doubt": "Undecided, since in HSE06 it would move by -0.6 eV with the rearranged states that aren't counted.", "binding_eV": {"HSE06": 0.16}}, {"fermi_level": "mid-gap", "reaction": "Ca_Hf(-2) + Li_i(+1) → Ca_Hf–Li_i(-1)", "binding_eV": {"HSE06": 0.77}}, {"fermi_level": "the conduction band's bottom", "reaction": "Ca_Hf(-2) + Li_i(-1) → Ca_Hf–Li_i(-1) + 2 e⁻", "binding_eV": {"HSE06": 0.24}}], "between_neutral_defects_in_HSE06": {"binding_eV": {"HSE06": 4.4}, "with_their_carriers_in_the_crystal": []}}, "stable_charges_in_HSE06": [1, -1], "charge_transition_levels": [{"transition": "(+1/-1)", "above_valence_band_eV": {"HSE06": 0.91, "PBE0": 1.29, "r2SCAN": 0.09, "r2SCAN_in_the_large_cell": 0.09}, "below_conduction_band_in_HSE06_eV": 4.78}], "levels_of_metastable_charges_between": [{"transition": "(+1/0)", "above_valence_band_eV": {"HSE06": 1.18}, "below_conduction_band_in_HSE06_eV": 4.5}, {"transition": "(0/-1)", "above_valence_band_eV": {"HSE06": 0.64}, "below_conduction_band_in_HSE06_eV": 5.05}], "levels_at_or_just_beyond_an_edge_in_HSE06": [{"transition": "(-1/-2)", "above_valence_band_eV": {"HSE06": 5.74, "PBE0": 6.15, "r2SCAN": 4.9, "r2SCAN_in_the_large_cell": 4.91}, "below_conduction_band_in_HSE06_eV": -0.05, "below_conduction_band_in_PBE0_eV": 0.3}], "parts_alone": {"Ca_Hf": {"stable_charges_in_HSE06": [0, -2], "charge_transition_levels": [{"transition": "(0/-2)", "above_valence_band_eV": {"HSE06": 1.22, "PBE0": 1.6, "r2SCAN": 0.4, "r2SCAN_in_the_large_cell": 0.41}, "below_conduction_band_in_HSE06_eV": 4.47}], "levels_of_metastable_charges_between": [{"transition": "(0/-1)", "above_valence_band_eV": {"HSE06": 1.55, "PBE0": 1.93, "r2SCAN": 0.52, "r2SCAN_in_the_large_cell": 0.55}, "below_conduction_band_in_HSE06_eV": 4.13}, {"transition": "(-1/-2)", "above_valence_band_eV": {"HSE06": 0.89, "PBE0": 1.27, "r2SCAN": 0.27, "r2SCAN_in_the_large_cell": 0.26}, "below_conduction_band_in_HSE06_eV": 4.8}]}, "Li_i": {"stable_charges_in_HSE06": [1, -1], "charge_transition_levels": [{"transition": "(+1/-1)", "above_valence_band_eV": {"HSE06": 5.42, "PBE0": 5.82, "r2SCAN": 4.61, "r2SCAN_in_the_large_cell": 4.6}, "below_conduction_band_in_HSE06_eV": 0.27}], "levels_of_metastable_charges_between": [{"transition": "(+1/0)", "above_valence_band_eV": {"HSE06": 5.43, "PBE0": 5.83, "r2SCAN": 4.58, "r2SCAN_in_the_large_cell": 4.58}, "below_conduction_band_in_HSE06_eV": 0.26}, {"transition": "(0/-1)", "above_valence_band_eV": {"HSE06": 5.41, "PBE0": 5.81, "r2SCAN": 4.65, "r2SCAN_in_the_large_cell": 4.63}, "below_conduction_band_in_HSE06_eV": 0.28}]}}, "states": [{"method": "HSE06", "charge": 1, "stable_for_fermi_levels_eV": [0.0, 0.91], "net_spin_μB": 0, "structure": "One O lies between the sites, with 1 O at 1.45 Å, 2 Hf at 2.23 to 2.57 Å and 1 Ca at 2.26 Å. One Ca lies on a 7-fold site of Hf, with 7 O at 2.21 to 2.32 Å and 1 Li at 2.70 Å. One Li lies between the sites, with 5 O at 1.79 to 2.21 Å, 2 Hf at 2.46 to 2.60 Å and 1 Ca at 2.70 Å. A 3-fold site of O is empty, 1.31 Å from the O, 2.09 Å from the Ca and 4.28 Å from the Li.", "energy_eV": {"HSE06": 13702.289}, "of_which_Kumagai_Oba_correction_eV": -0.011, "nearest_atoms": ["O 0.34 1.59 0.43", "Ca -0.80 -0.25 -0.22", "Li 0.03 -2.67 0.64", "O 0.26 0.72 1.58", "O 1.14 -1.34 0.17", "O 0.42 -3.79 -0.81", "O -1.82 -1.86 1.10", "Hf 2.21 2.43 -0.45", "O 0.00 -4.57 1.70", "O -1.49 -1.77 -1.66", "O 0.47 -2.05 2.72", "O -1.81 0.96 -1.86", "O -2.38 1.00 0.94", "Hf -0.41 2.06 -2.90", "O 1.34 2.93 -2.31", "Hf -1.32 -3.25 2.61", "Hf -1.21 2.04 2.43", "O 1.05 4.04 0.10", "Hf 2.29 -2.79 -0.65", "O 2.88 0.91 0.86", "O 0.80 0.46 -3.37", "O 0.51 3.13 2.77", "O -2.36 -4.30 0.86", "O -1.36 3.53 -1.57", "O 3.19 0.87 -1.72", "Hf -0.79 -5.39 -0.15"], "next_state_found": {"method": "HSE06", "higher_by_eV": {"HSE06": 0.06}, "net_spin_μB": 0, "structure": "One O lies between the sites, with 1 O at 1.45 Å, 2 Hf at 2.18 to 2.87 Å and 1 Ca at 2.24 Å. One Ca lies 0.30 Å from a 7-fold site of Hf, with 7 O at 2.19 to 2.34 Å and 1 Li at 2.36 Å. One Li lies between the sites, with 4 O at 1.80 to 2.05 Å, 1 Ca at 2.36 Å and 2 Hf at 2.67 to 2.72 Å. A 3-fold site of O is empty, 1.06 Å from the O, 2.31 Å from the Ca and 2.36 Å from the Li."}}, {"method": "HSE06", "charge": 0, "stable_for_fermi_levels_eV": null, "net_spin_μB": 1, "structure": "One Ca lies on a 7-fold site of Hf, with 7 O at 2.21 to 2.41 Å and 1 Li at 2.34 Å. One Li lies between the sites, with 5 O at 1.88 to 2.36 Å, 1 Ca at 2.34 Å and 1 Hf at 2.60 Å. Those two atoms are 2.34 Å apart. Its largest moments, in μB, are 0.58 on O and 0.38 on O.", "energy_eV": {"HSE06": 13703.474}, "of_which_Kumagai_Oba_correction_eV": 0}, {"method": "HSE06", "charge": -1, "stable_for_fermi_levels_eV": [0.91, 5.69], "net_spin_μB": 0, "structure": "One Li lies between the sites, with 5 O at 1.87 to 2.27 Å, 1 Ca at 2.33 Å and 1 Hf at 2.62 Å. One Ca lies on a 7-fold site of Hf, with 7 O at 2.22 to 2.41 Å and 1 Li at 2.33 Å. Those two atoms are 2.33 Å apart.", "energy_eV": {"HSE06": 13704.111}, "of_which_Kumagai_Oba_correction_eV": 0.194, "nearest_atoms": ["Li 0.75 0.20 -0.87", "Ca -0.75 -0.20 0.87", "O 1.58 1.70 -1.63", "O 1.03 -0.76 -2.57", "O 1.26 0.87 0.93", "O 0.65 -1.68 -0.11", "O -2.33 -1.43 1.83", "O 0.19 -0.89 2.77", "O -1.80 1.46 1.98", "O -1.22 1.32 -0.80", "O -1.80 -1.31 -1.00", "Hf 2.86 0.25 -2.42", "Hf -0.16 -2.36 -1.89", "Hf 2.34 2.41 0.27", "Hf -0.17 2.84 -1.92"], "next_state_found": {"method": "HSE06", "higher_by_eV": {"HSE06": 0.18}, "net_spin_μB": 0, "structure": "One Li lies between the sites, with 4 O at 1.78 to 2.03 Å, 1 Ca at 2.42 Å and 3 Hf at 2.70 to 2.79 Å. One Ca lies on a 7-fold site of Hf, with 7 O at 2.14 to 2.43 Å and 1 Li at 2.42 Å. Those two atoms are 2.42 Å apart."}}, {"method": "HSE06", "charge": -2, "stable_for_fermi_levels_eV": null, "net_spin_μB": 1, "structure": "One Li lies between the sites, with 4 O at 1.85 to 2.02 Å, 1 Ca at 2.46 Å and 1 Hf at 2.52 Å. One Ca lies on a 7-fold site of Hf, with 7 O at 2.25 to 2.40 Å and 1 Li at 2.46 Å. Those two atoms are 2.46 Å apart. Its largest moments, in μB, are 0.29 on Hf.", "energy_eV": {"HSE06": 13709.85}, "of_which_Kumagai_Oba_correction_eV": 0.51}, {"method": "HSE06", "charge": -3, "stable_for_fermi_levels_eV": null, "net_spin_μB": 0, "structure": "One Ca lies on a 7-fold site of Hf, with 7 O at 2.26 to 2.39 Å and 1 Li at 2.52 Å. One Li lies between the sites, with 5 O at 1.83 to 2.26 Å, 1 Ca at 2.52 Å and 1 Hf at 2.52 Å. Those two atoms are 2.52 Å apart.", "energy_eV": {"HSE06": 13715.673}, "of_which_Kumagai_Oba_correction_eV": 0.976}, {"method": "HSE06", "charge": -4, "stable_for_fermi_levels_eV": null, "net_spin_μB": 1, "structure": "One Ca lies on a 7-fold site of Hf, with 7 O at 2.19 to 2.38 Å. One Li lies between the sites, with 4 O at 1.85 to 2.10 Å and 3 Hf at 2.43 to 2.69 Å. Those two atoms are 3.01 Å apart. Its largest moments, in μB, are 0.24 on Hf.", "energy_eV": {"HSE06": 13722.152}, "of_which_Kumagai_Oba_correction_eV": 1.681}, {"method": "HSE06", "charge": -5, "stable_for_fermi_levels_eV": null, "net_spin_μB": 0, "structure": "One Ca lies on a 7-fold site of Hf, with 7 O at 2.19 to 2.38 Å. One Li lies between the sites, with 4 O at 1.85 to 2.05 Å and 3 Hf at 2.45 to 2.69 Å. Those two atoms are 3.00 Å apart.", "energy_eV": {"HSE06": 13728.342}, "of_which_Kumagai_Oba_correction_eV": 2.43}], "search": {"charges_tried": [-5, -4, -3, -2, -1, 0, 1, 2], "r2SCAN_relaxations_in_the_small_cell": 477, "r2SCAN_relaxations_in_the_main_cell": 64, "HSE06_relaxations": 42}, "host_crystal": {"lattice": "relaxed in r²SCAN", "primitive_cell_Å": ["5.1140 0.0000 -0.0063", "0.0000 5.1815 0.0000", "-0.8642 0.0000 5.2243"], "atoms_Å": ["Hf 0.8923 0.2168 1.5230", "Hf 3.3574 4.9648 3.6950", "Hf 3.7896 2.8075 1.0828", "Hf 0.4602 2.3740 4.1351", "O -0.1845 3.8465 2.7241", "O 4.4343 1.3350 2.4938", "O 4.0022 1.2557 5.1060", "O 0.2476 3.9258 0.1120", "O 1.6318 0.8613 3.4243", "O 2.6180 4.3202 1.7937", "O 2.1859 3.4521 4.4058", "O 2.0639 1.7294 0.8121"], "static_permittivity_in_r2SCAN_xx_yy_zz": [19.8, 18.3, 15.0], "supercells": {"small": {"atoms": 96, "nearest_image_Å": 10.6}, "main": {"atoms": 144, "nearest_image_Å": 12.4, "matrix": [[-1, 2, -1], [1, 2, 1], [2, -1, -1]], "k_point": [0.23, -0.23, -0.208]}, "large": {"atoms": 288, "nearest_image_Å": 15.9}}}, "notes_on_the_results": {"notes_with_values_in_HSE06_unless_they_name_another_method": ["Ca_Hf–Li_i(+1) has more of the host's atoms off their sites than at -1, so its further carriers may be held by the rearranged host as much as by the defect.", "Ca_Hf–Li_i(+2) has a state in which atoms of the host have joined or left their sites to take the further holes, which isn't counted. It would lie under the less positive charges for a Fermi level below 0.53 eV.", "Ca_Hf(0) has more of the host's atoms off their sites than at -2, so its further carriers may be held by the rearranged host as much as by the defect.", "Ca_Hf(+1) has a state in which atoms of the host have joined or left their sites to take the further holes, which isn't counted. It would lie under the less positive charges for a Fermi level below 0.74 eV.", "Ca_Hf(+2) has a state in which atoms of the host have joined or left their sites to take the further holes, which isn't counted. It would lie under the less positive charges for a Fermi level below 0.63 eV.", "Li_i(-1) has more electrons than such parts usually hold, near the conduction band, so some may be the host's own.", "In HSE06 the host traps a hole by itself, 0.10 eV from the band's edge, so a further one that a defect holds no more than 0.05 eV deeper isn't counted."]}, "run_times": ["search of many r²SCAN relaxations, four at a time, in the small cell, 12 runs (96 to 97 atoms): 1,890 to 4,779 s each on 16 vCPUs (AMD EPYC).", "r²SCAN relaxation, in the main cell, 65 runs: 79 to 656 s each on 8 vCPUs (AMD EPYC, Intel Xeon).", "HSE06 band edges, in the primitive cell (12 atoms): 17 s on 32 vCPUs (AMD EPYC).", "r²SCAN band edges, in the primitive cell, 2 runs (12 atoms): 8 to 42 s each on 32 vCPUs (AMD EPYC).", "HSE06 relaxation, in the main cell, 43 runs: 7 to 44 s each on one H100.", "r²SCAN relaxation, in the large cell: 94 s on 32 vCPUs (AMD EPYC).", "r²SCAN relaxation, in the large cell, 4 runs: 7 to 16 s each on one H100.", "PBE0 relaxation, in the main cell, 5 runs: 6 to 15 s each on one H100.", "PBE0 band edges, in the primitive cell (12 atoms): 15 s on 32 vCPUs (AMD EPYC)."]}